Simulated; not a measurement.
{"property": "capture of carriers at a defect's level", "host": "zinc-blende GaP", "formula": "GaP", "space_group": "F-43m", "defect": "an interstitial P", "symbol": "P_i", "level": "(0/-1)", "series": ["Capture at the levels of P_i in zinc-blende GaP", "Capture at the (0/-1) level of P_i in zinc-blende GaP, alone and with a neighbouring defect", "Capture at the (0/-1) level of interstitials in zinc-blende GaP", "Capture at the (0/-1) level of interstitial P, in several hosts"], "method": "Every value is calculated by DFT, and not measured, in our plane-wave PAW DFT code. Each is under its method's name: the screened hybrid HSE06; DD-r²SCAN, which is r²SCAN with a share of 1/ε∞ = 0.107 of unscreened exact exchange; the middle-range hybrid HISS; or plain r²SCAN, whose gap is too narrow. The cell has 216 sites, on r²SCAN's lattice, with one mean-value k-point and smooth cutoffs centred on 300 eV (HSE06 and HISS) and 360 eV (DD-r²SCAN and r²SCAN). Each charge's start came from a search of many sites, shapes and spins in r²SCAN and HSE06. HSE06 relaxed those starts. To find two states that a downhill path joins, one charge's structure is then given the other charge and relaxed. Each method relaxed both states at those spins, and followed each along the line through the minima, with closed shells kept unpolarised. Lower electronic states were searched for at both minima's structures, and not at the other points. The points take a looser SCF tolerance than the default, which moved a test's energy by under 0.2 meV. Where the carrier leaves its orbital on the defect, the difference of the two curves is extended as a straight line. Levels have Kumagai and Oba's correction (Phys. Rev. B 89, 195205), and count from that method's own band edges. The ions beyond the cell are added, as a second vibration that a point charge displaces, to the relaxation energies, Huang–Rhys factors, light, barriers and cross-sections. Cross-sections follow Alkauskas, Yan and Van de Walle (Phys. Rev. B 90, 075202), on each method's anharmonic curves. All take HSE06's electron–phonon coupling with the bands within 26 meV of the edge, uncorrected for the cell's charge, and a point charge's Sommerfeld factor at HSE06's harmonic mean mass. That analysis is by our own code. There is no spin–orbit coupling, dispersion term, vibrational entropy or narrowing of the gap by vibrations.", "lab_check": {"result": "This kind missed most of the marks that were set before it was compared with measurements. Only its levels passed. The figures are HSE06's, mostly for Si, Ge and GaN, and no gate oxide or silicon nitride was checked.", "levels": "Passed in HSE06 and DD-r²SCAN, and missed in the other two. 55 of 57 were found, and missed by 0.13 eV on average (10% of the gap), and by up to 0.67. DD-r²SCAN's missed by 0.13, HISS's by 0.18 and r²SCAN's by 0.28. Differences within a host missed by 0.14 eV, which is 90% of their mean size, though those over 0.2 eV had the right sign in 93% of pairs. The only three in oxides (Ga₂O₃ and ZnO) were all about 0.4 eV too shallow (34 to 71% of their depth). HSE06's gaps of GaN and AlN are 8% too narrow, and the other hybrids' 5 to 16% too wide. Oxides' gaps may be further off.", "relaxation_energies": "Missed. 20 were too large by 0.17 eV on average (53% of the measured mean), as an offset and not a factor, and the other hybrids' were larger still. In GaN about 0.07 eV of that comes from how the measured ones are defined. Changes within a host were good to 28%, and those over 0.1 eV had the right sign in 96% of pairs. Ten phonon energies were 37% too low, largely as they leave out the ions beyond the cell.", "light": "Missed. All 16 energies were too low, by 0.45 eV on average (17%; DD-r²SCAN's missed by 12% and HISS's by 11%) and by up to 1.3 in ZnO, though changes over 0.2 eV within a host all had the right sign. Ten widths in GaN were within 11% on average, but their order was unreliable.", "cross_sections": "Missed badly. 30 of 44 got a value. The 16 that release under three times their relaxation energy were off by a median factor of 10, and by up to 10⁵. The other 14 were off by a median factor of about 6,000, and by up to 10¹⁰ or more, nearly all too low, as were all 7 at attractive centres.", "barriers": "Missed. The cross-sections' own had a value for only 11, which missed by 0.02 eV on average, or as much as their size. Of the 16 classical barriers on the curves, 8 were under 0.1 eV, and the rest were 0.12 to 2.3 eV. So a high barrier or a small cross-section here doesn't show that the real capture is slow."}, "known_error": "A random sample, of 69 levels of 25 defects, was repeated in HSE06 in a cell about twice as large, at one k-point. In gaps over 2 eV the levels moved by 0.3% of the gap on average, the relaxation energies by 1.5% of their mean and the barriers by 5% of theirs. In narrower gaps those were 1.3%, 7% and 27%, the last mostly in a few cases. Cross-sections typically moved under twofold, but at worst by over 10⁵ (in Ge). By the later, fuller set of those repeats, about one in nine distances between the minima, and one in seven Huang–Rhys factors, moved by 10% or more. Searching 26 crossings in all coordinates changed their barriers by about 20% of their mean, and lowered 5 by over 0.1 eV. In a small cell, VASP's HSE06 repeated 172 sums of the two relaxation energies to 0.3% of their mean in the wider gaps, and to 0.5% in the narrower. In one more it ended in another electronic state, and was 55% higher. A barrier that rests on an extended curve is rough. Searching 47 defects again, with three times the random moves, found a state that was over 0.1 eV lower at 5 of their 154 stable charges (3%), all in oxides.", "definitions": "Q is the mass-weighted distance along the straight line from the higher charge's minimum (x = 0) to the lower's (x = 1). A charge's relaxation energy is its energy at the other's structure above its own minimum. Its phonon energy is from the cell's curvature along Q about that minimum, and its Huang–Rhys factor counts the phonons in its relaxation. A barrier on the curves is the least classical energy at which the two states meet, with the carrier at its band's edge. Tunnelling or a crossing off the line can make a real activation energy far lower, and a repulsive centre's field adds to it. Marcus's is (released − λ)²/4λ, for the mean relaxation energy λ, where the two are within twofold. A capture is inverted if it releases more than the final charge's relaxation energy. Light's energies are vertical ones, between the level and that band's edge. They're given where they lie in the gap and both charges keep the carrier on the defect, and don't show that it glows. A width is at half height, for a Gaussian. It takes one vibration along the line for all those in the cell, and so is narrower than they would give wherever soft and stiff ones both take part. A cross-section is for direct capture by many phonons alone, into one final structure, and is the coefficient over √(3kT/m), with the density-of-states mass. It leaves out capture through excited or hydrogen-like states, other vibrations, Auger capture and light, so a real one can be far larger. The carrier is taken to be in its band, though many oxides trap holes by themselves. A host's atom between the sites, with an empty site beside it, has sometimes just swung aside by about 1 Å, with its bonds whole. A small v is a vacancy.", "notes_with_values_in_HSE06_unless_they_name_another_method": ["Some of these results are doubtful; see the notes after them."], "band_gap_eV": {"HSE06": 2.26, "DD-r²SCAN": 2.35, "HISS": 2.54, "r²SCAN": 1.85}, "level_above_valence_band_eV": {"HSE06": 1.26, "DD-r²SCAN": 1.3, "HISS": 1.48, "r²SCAN": 1.0}, "distance_between_the_minima_u½Å": {"HSE06": 6.89, "DD-r²SCAN": 6.99, "HISS": 7.22, "r²SCAN": 6.89}, "longest_move_of_an_atom_Å": {"HSE06": 0.44, "DD-r²SCAN": 0.46, "HISS": 0.49, "r²SCAN": 0.45}, "part_of_each_relaxation_energy_from_ions_beyond_the_cell_eV": 0.02, "states": [{"charge": 0, "net_spin_μB": 1, "structure_in_HSE06": "One P lies between the sites, with 1 P at 2.10 Å and 1 Ga at 2.23 Å. Of the host's other atoms, these have drawn apart: Ga–P from 2.36 to 3.70 Å.", "relaxation_energy_eV": {"HSE06": 0.32, "DD-r²SCAN": 0.3, "HISS": 0.36, "r²SCAN": 0.26}, "phonon_energy_meV": {"HSE06": 12, "DD-r²SCAN": 12, "HISS": 13, "r²SCAN": 12}, "Huang_Rhys_factor": {"HSE06": 26.0, "DD-r²SCAN": 23.0, "HISS": 26.0, "r²SCAN": 21.0}}, {"charge": -1, "net_spin_μB": 0, "structure_in_HSE06": "One P lies between the sites, with 1 P at 2.13 Å and 2 Ga at 2.25 to 2.29 Å. One P lies between the sites, with 1 P at 2.13 Å and 2 Ga at 2.25 to 2.29 Å. A 4-fold site of P is empty, 1.17 Å from the P and 1.16 Å from the P. Those two atoms are 2.13 Å apart.", "relaxation_energy_eV": {"HSE06": 0.29, "DD-r²SCAN": 0.3, "HISS": 0.36, "r²SCAN": 0.27}, "phonon_energy_meV": {"HSE06": 16, "DD-r²SCAN": 17, "HISS": 18, "r²SCAN": 16}, "Huang_Rhys_factor": {"HSE06": 17.0, "DD-r²SCAN": 17.0, "HISS": 19.0, "r²SCAN": 16.0}}], "electron_capture": {"reaction": "P_i(0) + e⁻ → P_i(-1)", "centre": "neutral", "energy_released_eV": {"HSE06": 0.99, "DD-r²SCAN": 1.06, "HISS": 1.06, "r²SCAN": 0.85}, "barrier_on_the_curves_eV": {"HSE06": "not found, as the level stops moving", "DD-r²SCAN": "not found, as the level stops moving", "HISS": "not found, as the level stops moving", "r²SCAN": "not found, as the level stops moving"}, "Marcus's_barrier_eV": {"HSE06": 0.39, "DD-r²SCAN": 0.48, "HISS": 0.34, "r²SCAN": 0.31}, "emitted_light_eV": {"HSE06": 0.7, "DD-r²SCAN": 0.75, "HISS": 0.7, "r²SCAN": 0.58}, "absorbed_light_that_frees_the_carrier_eV": {"HSE06": 1.31, "DD-r²SCAN": 1.35, "HISS": 1.41, "r²SCAN": 1.11}, "no_cross_section": "The curves give none."}, "hole_capture": {"reaction": "P_i(-1) + h⁺ → P_i(0)", "centre": "attractive", "energy_released_eV": {"HSE06": 1.26, "DD-r²SCAN": 1.3, "HISS": 1.48, "r²SCAN": 1.0}, "barrier_on_the_curves_eV": {"HSE06": "not found, as the level stops moving", "DD-r²SCAN": "not found, as the level stops moving", "HISS": "not found, as too few points count", "r²SCAN": "not found, as the level stops moving"}, "Marcus's_barrier_eV": {"HSE06": 0.76, "DD-r²SCAN": 0.83, "HISS": 0.88, "r²SCAN": 0.49}, "emitted_light_eV": {"HSE06": 0.95, "DD-r²SCAN": 1.0, "HISS": 1.13, "r²SCAN": 0.73}, "its_width_at_0_K_eV": {"HSE06": 0.13, "DD-r²SCAN": 0.12, "HISS": 0.13, "r²SCAN": 0.12}, "absorbed_light_that_frees_the_carrier_eV": {"HSE06": 1.55, "DD-r²SCAN": 1.6, "HISS": 1.85, "r²SCAN": 1.27}, "no_cross_section": "The curves give none."}, "agreement_between_methods": {"the_level_lies": {"in the gap's upper half": "HSE06, DD-r²SCAN, HISS and r²SCAN"}, "the_electron's_capture_is": {"inverted": "HSE06, DD-r²SCAN, HISS and r²SCAN"}, "the_hole's_capture_is": {"inverted": "HSE06, DD-r²SCAN, HISS and r²SCAN"}, "range_of_λ_among_the_hybrids_as_percent_of_its_mean": 19}, "atoms_in_HSE06": {"orbital_that_takes_the_carrier": "By Löwdin's projections at x = 0.5 and one k-point, which can make like atoms differ, it has 35% on P1 (mostly p) and 24% on P2 (mostly p), and 4% on the half of the atoms that is furthest from the defect.", "bonds_and_near_distances_that_change_most_Å_from_0_to_-1": ["Ga2–P2 2.415 → 2.920", "Ga2–P1 2.784 → 2.292", "Ga3–P2 2.411 → 2.292", "Ga3–P1 2.788 → 2.906", "Ga2–P4 2.328 → 2.405", "P2–Ga4 2.312 → 2.249"], "columns": "atom | place at x = 0, in Å from the defect's middle | move to x = 1, in Å | moments at x = 0 and 1, in μB | Bader charges likewise", "nearest_atoms": ["P1 | 0.00 0.00 0.00 | 0.42 -0.12 -0.04 | 0.45 0.00 | -0.42 -0.69", "P2 | 1.48 -0.07 -1.49 | 0.01 -0.05 -0.39 | 0.13 0.00 | -0.73 -0.70", "Ga1 | -0.67 2.02 0.68 | 0.19 -0.17 -0.07 | 0.03 0.00 | 0.90 0.93", "Ga2 | 2.49 -1.18 0.41 | -0.14 0.09 0.33 | 0.03 0.00 | 0.99 0.98", "Ga3 | -0.40 -1.19 -2.49 | -0.04 0.10 -0.14 | 0.03 0.00 | 0.99 0.98", "P3 | -1.95 0.43 1.95 | 0.10 -0.05 -0.06 | 0.02 0.00 | -0.94 -0.95", "Ga4 | 2.44 1.81 -2.44 | -0.05 0.04 -0.09 | 0.01 0.00 | 0.95 0.93", "P4 | 3.80 -2.50 -0.99 | -0.18 0.17 0.10 | 0.03 0.00 | -0.95 -0.92"]}, "curves_in_HSE06": {"columns": "x | Q in u½Å | the cell's energy in eV above its own minimum, of P_i(0) | of P_i(-1). Brackets mark a point that the curve leaves out, as one charge's electrons are changing their state there or before it, and a dash one that wasn't obtained.", "points": ["-1.35 | -9.27 | 2.564 | –", "-1.01 | -6.97 | 1.398 | (1.657)", "-0.70 | -4.80 | 0.606 | 0.827", "-0.57 | -3.95 | 0.391 | 0.610", "0.00 | 0.00 | 0.000 | 0.267", "0.25 | 1.72 | 0.034 | 0.270", "0.50 | 3.44 | 0.088 | 0.204", "0.75 | 5.16 | 0.153 | 0.074", "1.00 | 6.89 | 0.295 | 0.000", "1.37 | 9.45 | (0.778) | 0.268", "1.55 | 10.65 | (1.157) | 0.614", "1.80 | 12.40 | – | 1.402", "2.07 | 14.25 | – | 2.580"]}, "host_crystal": {"primitive_cell_Å": ["2.7260 -2.7260 0.0000", "-2.7260 0.0000 -2.7260", "2.7260 2.7260 0.0000"], "supercell_matrix": [[-3, -6, -3], [-3, 0, 3], [-3, 0, -3]], "nearest_image_Å": 16.4, "means_over_directions_in_r²SCAN": {"optical_permittivity": 9.38, "static_permittivity": 11.4, "mean_longitudinal_optical_phonon_meV": 49}, "masses_of_one_band_and_valley_in_HSE06": {"electron": {"density_of_states": 0.38, "harmonic_mean": 0.3}, "hole": {"density_of_states": 0.66, "harmonic_mean": 0.23}}}, "notes_on_the_results": {"notes_with_values_in_HSE06_unless_they_name_another_method": ["In HSE06, DD-r²SCAN, HISS and r²SCAN the level stops moving along the line before it reaches the conduction band. An excited state, which an extended curve may follow, or other motions could still take it there, so this doesn't show that electrons are captured slowly.", "In HSE06, DD-r²SCAN and r²SCAN the level stops moving along the line before it reaches the valence band. An excited state, which an extended curve may follow, or other motions could still take it there, so this doesn't show that holes are captured slowly.", "In this host bonds that should be equal can come out slightly unequal. "]}, "run_times": ["HSE06 relaxation and search for lower electronic states in our DFT code, 3 runs (217 atoms): 24 to 39 s each on one H100.", "HSE06 in our DFT code: both charges' relaxations, the points of both curves, and the searches for lower electronic states (217 atoms): 235 s on one H100.", "HSE06 relaxation of the perfect supercell, and band edges in the primitive cell, in our DFT code (216 atoms): 12 s on one H100.", "HSE06 electron–phonon couplings with the band edges in our DFT code (217 atoms): 110 s on one H100.", "DD-r²SCAN in our DFT code: both charges' relaxations, the points of both curves, and the searches for lower electronic states (217 atoms): 286 s on one H100.", "DD-r²SCAN relaxation of the perfect supercell, and band edges in the primitive cell, in our DFT code (216 atoms): 23 s on one H200.", "HISS in our DFT code: both charges' relaxations, the points of both curves, and the searches for lower electronic states (217 atoms): 279 s on one H100.", "HISS relaxation of the perfect supercell, and band edges in the primitive cell, in our DFT code (216 atoms): 26 s on one H100.", "r²SCAN in our DFT code: both charges' relaxations, the points of both curves, and the searches for lower electronic states (217 atoms): 1,720 s on 32 vCPUs (AMD EPYC 9755).", "r²SCAN relaxation of the perfect supercell, and band edges in the primitive cell, in our DFT code (216 atoms): 112 s on 32 vCPUs (Intel Xeon)."]}